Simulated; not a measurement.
{"formula": "CuAuSe2", "space_group": "C2/m", "property": "band gap", "method": {"name": "HSE06, without phonons or spin–orbit coupling, but for the values that name the coupling", "program": "dft", "known_error": "In our tests HSE06 closed several narrow gaps, of up to 0.3 eV, and an optical one of 0.75 eV. A zero can also be false where the real crystal has a lower symmetry."}, "notes": ["The calculation keeps the crystal's symmetry, so it could miss a gap that needs orbitals or charges to order, or atoms to pair."], "structure": {"cell": {"a": 7.837, "b": 3.558, "c": 6.188, "beta": 107.33}, "sites": [["Cu", "2a", 0, 0, 0], ["Au", "2d", 0, 0.5, 0.5], ["Se", "4i", 0.3388, 0, 0.782]], "relaxed_in": "r²SCAN+rVV10", "starting_structure": "a calculated one from the Alexandria database"}, "values": {"band_gap_eV": 0.0, "band_gap_with_spin_orbit_eV": 0.0}, "ground_state": {"method": "r²SCAN+rVV10", "program": "dft", "energy_above_hull_meV_per_atom": 35, "band_gap_eV": 0.0, "band_gap_with_spin_orbit_eV": 0.0, "magnetic_order": "none"}, "notes_on_the_results": {"notes": ["When HSE06 is made self-consistent with spin–orbit coupling, there is still no gap."]}, "run_times": {"this_property": ["HSE06 single point with band energies (4 atoms, 192 k-points, bands at 7 k-points): 16 s on 16 vCPUs (AMD EPYC).", "HSE06 single point (4 atoms, 192 k-points): 13 s on 16 vCPUs (AMD EPYC).", "r²SCAN+SOC single point with band energies (4 atoms, 384 k-points, with a search for the band edges over many further k-points): 13 s on 16 vCPUs (AMD EPYC).", "HSE06+SOC single point with band energies (4 atoms, 192 k-points, bands at 5 k-points): 2.0 min on 16 vCPUs (AMD EPYC).", "r²SCAN single point (4 atoms, 120 k-points): 8 s on 4 vCPUs (AMD EPYC).", "r²SCAN single point (4 atoms, 2,800 k-points): 14 s on 16 vCPUs (AMD EPYC).", "r²SCAN single point with band energies (4 atoms, 576 k-points, bands at 743 k-points): 9 s on 16 vCPUs (AMD EPYC).", "Together these used 50 vCPU-minutes."]}}